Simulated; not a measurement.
{"formula": "Mg2ZnSeS2", "space_group": "Cmc2_1", "property": "point defect", "of": {"defect": "Se on S's site"}, "method": {"name": "HSE06 supercell at one k-point, with the atoms held where r²SCAN left them after a search in PBEsol, and corrected for its size", "program": "VASP 6.6.1, with our DFT code for the band gap and the permittivities, and pydefect 0.10.1 for the correction", "known_error": "This sort of defect wasn't checked systematically, but donors' levels deeper than 0.1 eV were 0.3 eV from measured ones on average, and anion vacancies' 0.5 eV."}, "notes": ["Charges from +4 to −2 were calculated, in a supercell of 48 atoms whose images lie 9.6 Å apart. There, at one mean-value k-point, away from Γ, VASP relaxed 24 defect structures with PBEsol, and then, with r²SCAN, the best at each charge that the defect held. A relaxation stops, often at its first step in the second functional, once it is predicted to gain under 4 meV more in the first or 8 meV in the second, and that gain is counted. One that runs out of steps may have up to 50 meV left. The size correction (after Kumagai and Oba) uses a static permittivity of 7.0 to 7.6 by axis.", "An electron that might trap itself beside it wasn't sought. Only the nearest neighbours are listed, so longer bonds may be left out.", "The remaining notes are on the crystal's structure and ground state.", "The gap in r²SCAN is typically 20 to 30% too narrow, by our tests."], "caution": "Some of these results are doubtful; see the notes after them.", "values": {"host_band_gap_eV": 3.81, "stable_charges": [0], "further_charges_may_be_stable": true, "transition_levels": []}, "structure": {"cell": {"a": 11.991, "b": 6.971, "c": 6.532}, "sites": [["Mg", "8b", 0.1706, 0.1625, 0], ["Zn", "4a", 0, 0.3251, 0.4845], ["Se", "4a", 0, 0.3421, 0.8607], ["S", "8b", 0.163, 0.1692, 0.3759]], "relaxed_in": "r²SCAN", "starting_structure": "a calculated one from the Alexandria database"}, "ground_state": {"method": "r²SCAN", "program": "our DFT code", "energy_above_hull_meV_per_atom": 36, "magnetic_order": "none"}, "notes_on_the_results": {"notes": ["VASP then ran HSE06 on two of the defect's structures and on the perfect cell, with the atoms held. Those are the states that were stable in r²SCAN or might become so, and the hybrid hasn't tested any other charge. The valence-band top is the perfect cell's highest level, moved by r²SCAN's step from its k-point to the true top, and the gap of 3.8 eV is HSE06's by our DFT code.", "The study in r²SCAN has these doubts. A hole traps itself beside it by 0.18 eV, and in the perfect crystal by 0.20 eV, so the defect hardly binds it, and the energy and levels at a charge of +1 aren't counted. The hybrid ran only on its structures, so a level beside a charge of +1 isn't settled here either.", "The defect is neutral at every Fermi level, with no level found in the gap. No positive state was found to be stable in the gap (though the crossing (+1/0) lies only 0.17 eV inside the valence band). No negative state was found to be stable in the gap.", "Counting from the valence-band top, the study from r²SCAN's energies, in the same gap, has (+1/0) at 0.18 eV. That study's energy at a charge of +1 isn't plain r²SCAN's, whose self-interaction tends to spread a carrier. The trapped hole's energy is taken from its orbital, as calculated in the same structure without that carrier. Not all of that study's levels are settled.", "At a charge of 0, it has 1 Zn at 2.44 Å and 3 Mg at 2.55 Å, where S had 1 Zn at 2.35 Å and 3 Mg at 2.45 Å.", "HSE06 often makes so wide a gap too narrow, by a few tenths of an eV or, in the widest, by over 2 eV, so levels may lie further from one edge or both than is given, and one just inside the true gap may be missed."]}, "run_times": {"this_property": ["Our DFT code, r²SCAN single point (12 atoms, 36 k-points): 14 s on 4 vCPUs (Intel Xeon Platinum 8259CL).", "Our DFT code, HSE06 single point (12 atoms, 3×3×3 k-mesh): 29 s on 16 vCPUs (AMD EPYC).", "Our DFT code, r²SCAN single point with band energies (12 atoms, 105 k-points, bands at 4 k-points): 11 s on 4 vCPUs (Intel Xeon 6975P-C).", "Our DFT code, r²SCAN DFPT Γ-point phonons, permittivity and Born charges with their ground state (12 atoms, 36 k-points, further k-points of its own for the field's response): 39 s on 16 vCPUs (AMD EPYC).", "pydefect, finite-size charge corrections, 32 runs: 2 to 4 s each on 4 vCPUs, summing to 72 s.", "Its runs, timed or not, include those on the perfect crystal, and the semilocal search for the defect's structures."]}}